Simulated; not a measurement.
{"formula": "Y5AuTe4", "space_group": "I4/m", "property": "plasma frequency and Fermi velocity", "method": {"name": "r²SCAN+rVV10", "program": "The DFT code and BoltzTraP2 26.3.1", "known_error": "In our tests on 28 metals, its plasma frequencies missed the measured ones by 13% in the median and were mostly too high, most of all in the magnets Fe and FeSn, at 1.7 and 2.6 times the measured."}, "notes": ["BoltzTraP2 interpolated the bands from 791 irreducible k-points. The sums over the Fermi surface are at 300 K, without spin–orbit coupling. The plasma frequency is Drude's, unscreened. All electrons are taken to have one mean free path λ, which isn't calculated. Correlations that make electrons heavier are left out."], "values": {"plasma_frequency_eV": 1.65, "rms_fermi_velocity_1e5_m_per_s": 3.2, "resistivity_times_mean_free_path_1e-16_ohm_m2": 61.3, "lowest_plasma_frequency_eV": 1.44, "highest_plasma_frequency_eV": 1.75, "resistivity_times_mean_free_path_along_best_axis_1e-16_ohm_m2": 57.2, "resistivity_times_mean_free_path_along_worst_axis_1e-16_ohm_m2": 71.6}, "structure": {"cell": {"a": 9.663, "c": 6.117}, "sites": [["Y", "2a", 0, 0, 0], ["Y", "8h", 0.2232, 0.4035, 0], ["Au", "2b", 0, 0, 0.5], ["Te", "8h", 0.0903, 0.6934, 0]], "relaxed_in": "r²SCAN+rVV10", "starting_structure": "a calculated one from the Alexandria database"}, "ground_state": {"method": "r²SCAN+rVV10", "program": "dft", "energy_above_hull_meV_per_atom": 21, "magnetic_order": "none"}, "notes_on_the_results": {"notes": ["The plasma frequency is 1.75 eV in the ab plane and 1.44 along c, with a root mean square of 1.65. On their own k-mesh, these sums have 0.29 states per eV and atom at the Fermi level.", "The resistivity times λ is 57.2 × 10⁻¹⁶ Ω m² in the ab plane and 71.6 along c, with a harmonic mean of 61.3."]}, "run_times": {"this_property": ["r²SCAN+rVV10 single point with band energies, 7 runs (10 atoms, 160 k-points): from 9 s (bands at 42 k-points) to 37 s (bands at 791 k-points) on 16 vCPUs (AMD EPYC), summing to 2.5 min.", "BoltzTraP2, band interpolation and Boltzmann transport, 4 runs (10 atoms): from 2 s (5 bands, 42 irreducible k-points) to 5 s (6 bands, 791 irreducible k-points) on 4 vCPUs (AMD EPYC), summing to 11 s.", "Together these used 41 vCPU-minutes."]}}